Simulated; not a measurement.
{"material": "amorphous SiO₂/largely crystalline HfO₂ with an oxide layer of 50% In and 50% Li", "family": "dipole layers between amorphous silica and largely crystalline hafnia", "design": {"dopant": "Li", "codopant": "In", "share": 50}, "added_cations_1e14_per_cm2": {"In": 3.63, "Li": 3.63}, "method": "Learned potentials made this structure. NEP89 quenched the two films, and PET-MAD relaxed them, and then, with every mass set to 25 u, melted the middle of the stack at 5000 K, held it at 3200 K for 4.5 ps, cooled it to 1400 K in 9 ps and then to 100 K, and relaxed it. r²SCAN at 500 eV (PAW, Γ point, dipole correction) then relaxed it for up to 12 steps, towards 0.12 eV/Å. Atoms tagged 0 stayed where the potentials put them, and those tagged 2 moved as one body. The undoped stacks' and crystalline oxides' values were calculated beforehand in the DFT code, with the same PAW files. A threshold shift is the vacuum step of a blank, which is the same stack with a layer of HfO₂, less this stack's.", "check_against_measurements": "This method missed its check: for six elements, differences between mean shifts were 0.32 V off, where 0.25 was allowed and predicting no change gives 0.44. That supports a large change's direction, and not its size. The other quantities are unchecked. No measured shift was compared for In. No measured shift was compared for Li.", "limits": "There is no silicon channel, gate metal or fixed charge, and the layer was put at the interface by hand. The potentials have no explicit long-range electrostatics. PET-MAD's energies favour large dipoles more than r²SCAN's do, so it probably exaggerates differences between layers. The slab's free faces can set its gap. The melt's height is fixed by an assumed volume for each oxide, which the added thickness mostly repeats.", "note": "This is one small glass. Its step scatters from glass to glass by 0.6 to 1.2 V, depending on the layer, so only the mean of many is a prediction. A state's shares are as the DFT code divides it among the atoms, and another division would give other shares.", "zero_of_the_shifts": "The blank only adds HfO₂ to HfO₂, which should shift nothing, yet its vacuum step lies 0.26 ± 0.05 V from that of the stack with no layer, for an unknown cause. So the zero of these shifts is unsure by about that much, and those from the blank were mostly more negative than the measured ones.", "threshold_shift_of_all_cells_V": {"mean": -0.662, "standard_error": 0.074, "cells": 127, "mean_from_the_stack_with_no_layer": -0.394}, "r2SCAN": {"vacuum_step_hafnia_less_silica_eV": -1.192, "slab_gap_eV": 2.541, "highest_filled_state_shares": {"Si": 0.05, "O": 0.92, "Hf": 0.0, "Li": 0.02, "In": 0.0}, "lowest_empty_state_shares": {"Si": 0.01, "O": 0.55, "Hf": 0.12, "Li": 0.0, "In": 0.32}, "threshold_shift_V": -0.335, "largest_force_left_eV_per_angstrom": 0.12, "dopants": {"In": {"effective_coordination_number": 4.37, "oxygen_bond_angstrom": 2.106, "share_of_its_oxygens_on_Si": 0.31, "share_of_its_oxygens_on_Hf": 0.88}, "Li": {"effective_coordination_number": 2.45, "oxygen_bond_angstrom": 1.889, "share_of_its_oxygens_on_Si": 0.89, "share_of_its_oxygens_on_Hf": 0.11}}, "Si_O_Si_bridges": 42, "oxygens_on_one_Si": 12, "O_O_bonds": 0}, "structure_from_the_learned_potentials": {"cell_angstrom": [10.5, 10.5, 28.0], "elements": "Si Si O O Si O Si O Si Si O O O O O O Si O O Si O O Si O O O O O Si O O O O Si O O Si Si O O Si O Si Si O O Si Si O O O O O O Si O O O O O O O Si O O Si O Si Si O O Si O O O Hf Hf O Hf Hf O Hf Hf O O O O O O Hf O O O O O O O O O Hf Hf O O O Hf Hf O O O Hf O O O O Hf O Hf O O Hf Hf O Hf Hf Hf Hf O O O O O Hf O Hf O O O O O Hf O O O Hf Li O O O Li In O O O O In Li O In In Li", "tags": "1010111100011110001000011011000000011001111000111010100111000110000100011122122211121221221112212221211211121222212111221211212111222211212111221111111111111111", "positions_angstrom": [[9.921, 4.962, 10.462], [3.743, 7.962, 6.067], [10.021, 6.303, 14.347], [6.683, 7.696, 7.962], [8.44, 6.043, 14.339], [1.304, 7.964, 9.339], [7.794, 0.521, 13.252], [2.688, 5.653, 9.147], [7.82, 4.75, 7.12], [2.595, 2.684, 7.397], [5.491, 1.182, 6.234], [2.547, 3.391, 12.184], [6.501, 6.394, 10.525], [4.589, 0.685, 10.624], [6.45, 9.548, 9.74], [7.615, 5.301, 8.639], [2.109, 6.927, 8.377], [10.08, 1.79, 8.233], [9.806, 6.521, 10.061], [6.416, 6.373, 8.847], [4.412, 10.348, 8.196], [3.906, 3.559, 7.716], [4.159, 0.345, 6.659], [9.327, 9.071, 16.564], [7.65, 10.116, 14.553], [9.396, 4.462, 6.957], [6.262, 4.121, 12.113], [7.43, 2.106, 13.623], [6.806, 7.455, 6.351], [1.114, 6.364, 7.245], [6.284, 1.548, 8.73], [2.072, 2.208, 8.833], [2.573, 7.153, 5.215], [4.028, 4.717, 8.837], [5.128, 5.672, 8.184], [0.091, 4.091, 9.286], [10.187, 7.968, 9.449], [6.64, 1.864, 7.165], [7.368, 5.939, 6.095], [0.346, 4.725, 11.797], [0.993, 3.191, 12.203], [8.449, 4.492, 10.922], [10.319, 9.721, 11.982], [9.496, 8.738, 6.423], [3.752, 9.564, 5.767], [1.523, 3.654, 6.723], [5.042, 0.383, 12.143], [0.535, 2.515, 9.343], [4.361, 4.162, 10.261], [0.493, 5.216, 5.027], [7.753, 6.106, 12.874], [6.892, 3.44, 6.888], [0.326, 2.748, 13.608], [9.544, 8.254, 7.984], [1.056, 6.641, 5.653], [0.103, 8.674, 13.221], [9.656, 9.02, 10.619], [0.434, 2.213, 10.942], [3.296, 7.754, 7.632], [2.926, 1.389, 6.506], [8.011, 1.134, 6.767], [1.344, 10.116, 11.683], [6.049, 2.976, 13.194], [10.473, 7.84, 5.47], [5.292, 7.533, 5.735], [9.605, 1.288, 6.739], [10.063, 10.273, 6.357], [5.523, 0.206, 9.313], [0.107, 3.94, 6.019], [7.954, 8.522, 5.88], [10.096, 2.412, 5.631], [7.205, 5.304, 11.543], [0.724, 2.471, 19.393], [7.709, 7.186, 15.299], [1.862, 4.003, 21.156], [8.582, 0.501, 22.538], [7.192, 9.066, 16.13], [4.581, 7.507, 20.962], [3.335, 0.504, 22.547], [5.996, 2.253, 21.437], [5.892, 5.767, 19.296], [9.659, 0.328, 17.735], [3.279, 10.466, 15.996], [9.833, 4.006, 20.951], [5.925, 2.114, 19.375], [9.832, 0.504, 20.955], [4.631, 2.257, 22.914], [5.612, 9.244, 19.294], [4.581, 0.507, 20.959], [0.749, 5.754, 21.437], [2.134, 9.106, 15.013], [5.642, 2.292, 16.919], [9.231, 1.649, 16.034], [9.83, 7.505, 20.952], [1.862, 7.506, 21.157], [7.507, 10.397, 17.619], [9.88, 2.256, 22.911], [7.44, 9.255, 22.961], [7.439, 5.75, 22.966], [7.141, 5.892, 16.946], [5.996, 9.254, 21.439], [3.588, 0.273, 17.994], [4.126, 9.857, 12.971], [2.189, 2.254, 22.973], [10.118, 7.483, 18.705], [5.668, 0.466, 18.25], [1.109, 0.853, 16.929], [2.19, 9.254, 22.972], [0.102, 9.404, 19.01], [3.334, 7.504, 22.549], [7.111, 0.503, 21.146], [4.581, 4.011, 20.962], [1.861, 0.504, 21.159], [0.714, 7.032, 16.998], [0.748, 2.253, 21.441], [3.183, 6.66, 18.234], [5.392, 3.87, 18.654], [2.484, 4.656, 15.769], [9.88, 9.25, 22.912], [8.585, 7.5, 22.538], [9.575, 3.646, 18.839], [7.438, 2.251, 22.96], [2.354, 8.865, 12.921], [4.857, 7.416, 18.824], [0.748, 9.253, 21.44], [4.097, 3.518, 15.883], [7.112, 4.004, 21.147], [3.083, 1.815, 15.414], [5.307, 4.931, 16.886], [8.862, 1.878, 18.688], [7.108, 7.502, 21.154], [3.334, 4.004, 22.548], [9.88, 5.751, 22.908], [8.584, 4.001, 22.536], [0.525, 5.69, 19.244], [3.432, 3.475, 18.05], [4.631, 5.754, 22.923], [7.62, 4.082, 17.924], [2.188, 5.754, 22.968], [1.793, 5.423, 17.487], [6.01, 7.61, 17.158], [8.433, 6.736, 18.181], [4.633, 9.256, 22.918], [5.994, 5.751, 21.445], [0.818, 6.18, 12.905], [8.011, 4.774, 15.32], [5.582, 3.654, 14.563], [5.236, 10.03, 16.227], [7.613, 9.186, 10.902], [7.523, 2.766, 16.033], [4.952, 1.879, 12.788], [6.636, 10.491, 12.238], [9.187, 0.293, 12.464], [0.262, 3.931, 17.2], [2.302, 1.719, 18.536], [3.718, 2.598, 10.934], [2.444, 7.049, 12.494], [0.145, 8.114, 15.268], [0.621, 2.548, 15.575], [3.176, 5.102, 11.496]]}, "structure_after_r2SCAN": {"cell_angstrom": [10.5, 10.5, 28.0], "elements": "Si Si O O Si O Si O Si Si O O O O O O Si O O Si O O Si O O O O O Si O O O O Si O O Si Si O O Si O Si Si O O Si Si O O O O O O Si O O O O O O O Si O O Si O Si Si O O Si O O O Hf Hf O Hf Hf O Hf Hf O O O O O O Hf O O O O O O O O O Hf Hf O O O Hf Hf O O O Hf O O O O Hf O Hf O O Hf Hf O Hf Hf Hf Hf O O O O O Hf O Hf O O O O O Hf O O O Hf Li O O O Li In O O O O In Li O In In Li", "tags": "1010111100011110001000011011000000011001111000111010100111000110000100011122122211121221221112212221211211121222212111221211212111222211212111221111111111111111", "positions_angstrom": [[9.931, 4.983, 10.478], [3.743, 7.962, 6.067], [10.092, 6.618, 14.28], [6.683, 7.696, 7.962], [8.517, 6.334, 14.251], [1.315, 7.96, 9.338], [7.863, 0.622, 13.118], [2.692, 5.653, 9.155], [7.82, 4.75, 7.12], [2.595, 2.684, 7.397], [5.491, 1.182, 6.234], [2.544, 3.436, 12.226], [6.517, 6.506, 10.494], [4.554, 0.553, 10.644], [6.515, 9.58, 9.74], [7.615, 5.301, 8.639], [2.109, 6.927, 8.377], [10.08, 1.79, 8.233], [9.805, 6.521, 10.034], [6.416, 6.373, 8.847], [4.412, 10.348, 8.196], [3.906, 3.559, 7.716], [4.159, 0.345, 6.659], [9.368, 9.223, 16.726], [8.026, 10.288, 14.46], [9.396, 4.462, 6.957], [6.255, 4.43, 12.186], [7.532, 2.223, 13.304], [6.806, 7.455, 6.351], [1.114, 6.364, 7.245], [6.284, 1.548, 8.73], [2.072, 2.208, 8.833], [2.573, 7.153, 5.215], [4.028, 4.717, 8.837], [5.128, 5.672, 8.184], [0.076, 4.102, 9.292], [10.199, 7.956, 9.427], [6.64, 1.864, 7.165], [7.368, 5.939, 6.095], [0.375, 4.764, 11.802], [0.985, 3.216, 12.18], [8.45, 4.558, 10.963], [10.338, 9.874, 11.807], [9.496, 8.738, 6.423], [3.752, 9.564, 5.767], [1.523, 3.654, 6.723], [5.04, 0.513, 12.172], [0.535, 2.533, 9.325], [4.376, 4.156, 10.257], [0.493, 5.216, 5.027], [7.88, 6.404, 12.754], [6.892, 3.44, 6.888], [0.261, 2.691, 13.517], [9.544, 8.254, 7.984], [1.056, 6.641, 5.653], [0.154, 9.055, 13.2], [9.665, 9.007, 10.57], [0.456, 2.24, 10.922], [3.296, 7.754, 7.632], [2.926, 1.389, 6.506], [8.011, 1.134, 6.767], [1.368, 10.189, 11.436], [6.161, 3.111, 13.056], [10.473, 7.84, 5.47], [5.292, 7.533, 5.735], [9.605, 1.288, 6.739], [10.063, 10.273, 6.357], [5.534, 0.19, 9.312], [0.107, 3.94, 6.019], [7.954, 8.522, 5.88], [10.096, 2.412, 5.631], [7.269, 5.496, 11.54], [0.654, 2.621, 19.126], [7.759, 7.478, 15.179], [1.798, 4.228, 20.917], [8.518, 0.727, 22.299], [7.333, 9.35, 16.068], [4.516, 7.732, 20.724], [3.271, 0.729, 22.309], [5.932, 2.478, 21.199], [5.842, 6.007, 19.053], [9.564, 0.644, 17.994], [3.562, 10.698, 15.501], [9.769, 4.231, 20.713], [5.82, 2.37, 19.175], [9.768, 0.73, 20.717], [4.567, 2.482, 22.675], [5.49, 9.487, 19.091], [4.517, 0.733, 20.721], [0.685, 5.979, 21.199], [2.176, 9.346, 14.924], [5.444, 2.538, 16.825], [8.956, 1.87, 16.075], [9.766, 7.73, 20.714], [1.797, 7.731, 20.919], [7.504, 10.609, 17.67], [9.815, 2.482, 22.673], [7.375, 9.48, 22.723], [7.375, 5.975, 22.728], [7.088, 6.144, 16.776], [5.932, 9.479, 21.201], [3.574, 0.445, 17.557], [4.028, 10.266, 13.219], [2.125, 2.479, 22.734], [10.104, 7.726, 18.472], [5.6, 0.714, 18.073], [0.783, 1.076, 16.873], [2.126, 9.48, 22.734], [0.163, 9.599, 18.997], [3.27, 7.729, 22.311], [7.047, 0.729, 20.907], [4.517, 4.236, 20.723], [1.797, 0.729, 20.921], [0.768, 7.286, 16.838], [0.684, 2.479, 21.202], [3.17, 6.807, 18.06], [5.264, 4.113, 18.441], [2.513, 5.043, 15.491], [9.816, 9.475, 22.673], [8.521, 7.725, 22.3], [9.5, 3.999, 18.629], [7.374, 2.476, 22.722], [2.305, 9.06, 12.84], [4.801, 7.652, 18.611], [0.684, 9.478, 21.202], [4.001, 3.773, 15.666], [7.047, 4.229, 20.909], [2.988, 2.044, 15.287], [5.264, 5.158, 16.627], [8.706, 2.269, 18.72], [7.044, 7.727, 20.915], [3.27, 4.229, 22.31], [9.816, 5.976, 22.67], [8.52, 4.226, 22.298], [0.488, 5.898, 19.022], [3.282, 3.75, 17.762], [4.567, 5.98, 22.685], [7.497, 4.316, 17.736], [2.124, 5.98, 22.73], [1.777, 5.615, 17.26], [6.045, 7.903, 17.002], [8.474, 6.775, 18.04], [4.569, 9.482, 22.68], [5.93, 5.977, 21.206], [1.033, 6.113, 13.093], [8.021, 5.051, 15.161], [5.703, 3.574, 14.52], [5.502, 10.38, 15.939], [7.683, 9.235, 10.91], [7.338, 3.05, 15.956], [5.036, 2.096, 12.524], [6.557, 10.463, 12.371], [9.111, 0.397, 12.115], [0.206, 4.177, 16.964], [2.238, 1.873, 18.167], [3.713, 2.629, 10.97], [2.454, 7.24, 12.522], [0.158, 8.469, 15.232], [0.308, 2.628, 15.503], [3.208, 5.079, 11.446]]}, "run_times": ["melt and quench of 2 cells with the learned potential PET-MAD, 64 runs (160 atoms): 4,083 to 8,524 s each on 4 vCPUs (AMD EPYC).", "r²SCAN relaxation, 127 runs (160 atoms): 105 to 904 s each on 16 vCPUs (AMD EPYC, Intel Xeon).", "HSE06 single point, 4 runs (160 atoms): 442 to 1,433 s each on 16 vCPUs (AMD EPYC, Intel Xeon)."]}